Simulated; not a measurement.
{"title": "Diffusion of Ga through NbC, by Nb vacancies", "series": ["Ga in conducting carbides, on a metal's site", "Guests in NbC, on the Nb site"], "method": "Plane-wave PAW DFT in our DFT code, in a neutral periodic cell of the ideal crystal, of fixed size, at 0 K, with no zero-point energy or spin–orbit coupling. The learned potential PET-OMat-S 1.0 proposed starting structures, and gives none of the values. r²SCAN relaxed them with quicker settings: a 2×2×2 k-mesh, a smearing of 0.2 eV, coarser grids, larger cores for a host's late metals, and plane waves that fade out around 390 eV. r²SCAN's energies are single points at those structures, on a 5×5×5 mesh (interpolated from a coarser one) with that cutoff at 390 eV and a search for lower electronic and magnetic states, and are extrapolated from a smearing of 0.1 eV to none. PBEsol, RPBE and optB86b-vdW gave single points on the coarse mesh, with spin only where r²SCAN has moments and with those structures stretched to each one's own lattice, and take r²SCAN's correction for the mesh.", "search": "The potential found 31 forms and tried 145 paths between them. r²SCAN then made 18 relaxations, screened the saddles that could matter by single points, and made 7 climbing-image elastic bands, from bent starts. No saddle's vibrations were calculated. The search allows one vacancy, within 5.8 Å of the guest, and at most one host atom on a wrong site, so it leaves out clusters of vacancies. This is diffusion through the perfect lattice, while in a real film grain boundaries are often much faster.", "definitions": "The migration barrier is the highest saddle of the lowest path found on which the guest can travel without end, over the defect's lowest form. The pair has to travel as a whole, so the vacancy must also get round the guest, or leave it and come back. A binding energy is positive where the two attract. The activation energies are the highest saddle over the lone guest on its site, with and without the cost of making the vacancy, and hold at low temperature while few guests are paired. But where a vacancy costs less than the binding energy, most guests on these sites are paired in equilibrium, so the one with equilibrium vacancies counts from the pair, and equals the migration barrier. Clusters aren't allowed for. A guest that prefers another sort of site has to pay that difference too. A removed host atom goes to a reservoir at either of two limits. Each is where the host meets that pure element (body-centred cubic Nb; diamond) or, if that comes first, where the other element's vacancies cost nothing. Each method has its own limits, which are named as in r²SCAN. These are outer bounds, which ignore antisites, the host's other compounds and any that the guest would form. A relaxation volume is by how much the defect would swell a free crystal, and directions are on the conventional cell's three axes.", "known_errors": "Against measurements, the main method's activation energies with equilibrium vacancies, taken at a pure element's chemical potential or midway between the two and not at these records' narrower limits, were 51% off on average (2.25 eV, and at worst 101% too high, for Mo in MoSi₂) for 10 cases in TiC, ZrC, NbC, NiAl, MoSi₂, TiSi₂, CoSi₂ and TiN, and 9 were too high. That misses our mark for the values. The other functionals erred alike. The cell's size and the search's limits explain a part. The rest, which wasn't tested, is probably that real samples are off stoichiometry, and diffuse by clusters of defects or along boundaries. So diffusion in a real film may be many decades faster. The barrier wasn't checked apart from the other terms. In tests, a final mesh 1.6 times as dense moved 9 barriers by 0.01 eV on average (0.4% of their size, and 0.03 eV at most), and 21 vacancies' formation energies by 0.03 eV on average (1.4% of their size, and 0.13 eV at most). Cells of twice the size moved 14 barriers by 0.09 eV on average (3.0% of their size, and 0.39 eV at most), and 12 vacancies' formation energies by 0.07 eV on average (2.3% of their size, and 0.29 eV at most). VASP in our DFT code's place moved 7 barriers by 0.01 eV on average (0.3% of their size, and 0.02 eV at most), and 4 vacancies' formation energies by 0.01 eV on average (0.3% of their size, and 0.02 eV at most). The search can miss a lower path or form. Of 53 routes that a test searched again, twice as hard and with other potentials, 4 ended with a saddle or a resting form over 0.1 eV lower, and 2 with one that much higher, by up to 23% of the barrier. Binding energies are less sure in proportion. The denser mesh moved 7 of them by 0.03 eV on average (9% of their size, and 0.06 eV at most), and the larger cells moved 10 by 0.04 eV (10%, and 0.14 eV at most).", "host": {"name": "NbC", "structure": "rock salt", "space_group": "Fm-3m (225)", "r²SCAN lattice constants, Å": [4.482, 4.482, 4.482], "r²SCAN bulk modulus, GPa": 311, "supercell": "128 sites, at least 12.68 Å from their images", "formation energy, eV per atom": {"r²SCAN": -0.69, "PBEsol": -0.63, "RPBE": -0.61, "optB86b-vdW": -0.65}, "r²SCAN mean Bader charges, e": {"Nb": 1.85, "C": -1.85}, "r²SCAN chemical potentials, in eV from the pure elements'": {"Nb-rich (where C vacancies cost nothing)": {"Nb": -1.32, "C": -0.06}, "C-rich": {"Nb": -1.38, "C": 0.0}}}, "values": {"migration barrier, eV": {"r²SCAN": 4.21, "PBEsol": 4.54, "RPBE": 4.12, "optB86b-vdW": 4.39}, "vacancy's formation energy, eV": {"against pure Nb": {"r²SCAN": 4.43, "PBEsol": 4.94, "RPBE": 4.22, "optB86b-vdW": 4.68}, "Nb-rich (where C vacancies cost nothing)": {"r²SCAN": 3.11, "optB86b-vdW": 3.5}, "C-rich": {"r²SCAN": 3.04, "optB86b-vdW": 3.38}}, "activation energy with equilibrium vacancies, eV": {"Nb-rich (where C vacancies cost nothing)": {"r²SCAN": 7.3, "optB86b-vdW": 7.9}, "C-rich": {"r²SCAN": 7.24, "optB86b-vdW": 7.78}}, "binding energy of the lowest pair, eV": {"r²SCAN": 0.01, "PBEsol": -0.02, "RPBE": -0.01, "optB86b-vdW": -0.01}, "activation energy at a fixed concentration of vacancies, eV": {"r²SCAN": 4.19, "PBEsol": 4.56, "RPBE": 4.13, "optB86b-vdW": 4.4}, "r²SCAN binding energy of a pair 5.49 Å apart, eV": -0.05, "the path's highest hop that moves the guest": {"in which": "the guest moves 2.4 Å", "its top over the lowest pair, eV": {"r²SCAN": 0.73, "PBEsol": 0.89, "RPBE": 0.73, "optB86b-vdW": 0.82}}, "directions": "That barrier is for travel in all three dimensions.", "agreement": "r²SCAN, PBEsol, RPBE and optB86b-vdW put the migration barrier from 4.12 to 4.54 eV, a spread of 10% of r²SCAN's value."}, "rates": {"about": "Each is log₁₀ of a rate in s⁻¹, as ν exp(−E/kT) with that functional's energy. ν is 4.6 THz, the frequency in a sine-shaped well of the limiting hop's r²SCAN height, length and mass. That leaves out the entropy and the number of equivalent hops, which can add two or more decades, and an error of 0.1 eV is 0.75 decades at 400 °C.", "one pair's passages over the highest saddle": {"100 °C": {"r²SCAN": -44.2, "PBEsol": -48.7, "RPBE": -43.0, "optB86b-vdW": -46.6}, "400 °C": {"r²SCAN": -18.8, "PBEsol": -21.4, "RPBE": -18.2, "optB86b-vdW": -20.2}, "800 °C": {"r²SCAN": -7.1, "PBEsol": -8.7, "RPBE": -6.7, "optB86b-vdW": -7.9}}}, "the lowest form, in r²SCAN": {"form": "The guest is on a site of Nb, 0.02 Å from its centre. Empty site: Nb (4.5 Å from the guest).", "guest's nearest atoms' distances, Å": {"C": [2.13, 2.23, 2.25, 2.25, 2.25, 2.25]}, "guest's Bader charge, e": 1.44, "guest's Bader volume, Å³": 8.7, "guest's moment, μB": 0.0, "relaxation volume, Å³": -4.0, "atoms around the guest (x y z from it, Å)": "C 2.13 0.00 0.00; C -2.23 0.00 0.00; C -0.02 0.00 2.25; C -0.02 2.25 0.00; C -0.03 0.00 -2.25; C -0.03 -2.25 0.00; Nb -0.03 2.23 2.23; Nb 2.29 2.18 -0.01; Nb 2.28 0.00 2.18; Nb 2.28 -2.20 -0.01; Nb 2.28 -0.01 -2.20; Nb -0.02 2.24 -2.24; Nb -0.02 -2.24 2.24; Nb -0.01 -2.24 -2.24; Nb -2.27 -2.23 -0.01; Nb -2.27 -0.01 -2.23; Nb -2.27 0.01 2.22; Nb -2.28 2.22 0.01"}, "the highest saddle, in r²SCAN": {"on a hop in which": "an atom of Nb moves 3.09 Å", "that atom's nearest atoms' distances, Å": {"C": [1.96, 2.03, 2.17, 2.18]}, "guest's nearest atoms' distances, Å": {"C": [2.0, 2.12, 2.15, 2.29, 2.34], "Nb": [2.58]}, "guest's Bader charge, e": 1.24, "guest's Bader volume, Å³": 9.0, "guest's moment, μB": 0.0, "relaxation volume, Å³": 4.5, "atoms around the guest (x y z from it, Å)": "C -0.13 -1.99 0.17; C -0.13 0.31 -2.10; C 2.12 0.31 0.16; C -2.25 0.34 0.26; C -0.23 0.33 2.30; Nb -1.14 1.97 1.21; C 0.11 2.74 -0.08; Nb -0.13 -1.98 -2.14; Nb 2.17 -1.96 0.17; Nb 2.11 0.31 -2.07; Nb -2.43 -1.92 0.17; Nb -0.13 -1.91 2.47; Nb -2.37 0.39 -2.08; Nb 2.10 0.39 2.40; Nb -0.18 2.60 -2.13; Nb 2.15 2.58 0.21"}, "path": {"about": "Energies here are r²SCAN's with the quicker settings, over form A, which is the lowest with the final ones. These hops can be repeated without end, and each round advances the guest by 1.58 Å along [1 -1 0] on average.", "forms": {"A": {"energy, eV": 0.0, "form": "The guest is on a site of Nb, 0.02 Å from its centre. Empty site: Nb (4.5 Å from the guest)."}, "B": {"energy, eV": 0.17, "form": "The guest is on a site of Nb, 0.38 Å from its centre. Empty site: Nb (2.8 Å from the guest)."}}, "hops": [{"from": "B", "to": "B", "in which": "an atom of Nb moves 3.09 Å", "top, eV": 4.06}, {"from": "B", "to": "B", "in which": "the guest moves 2.4 Å", "top, eV": 0.69}]}, "notes_on_the_results": {"doubts": ["In PBEsol and RPBE, unlike r²SCAN, this ideal crystal would gain by forming vacancies or its elements at any chemical potentials, so they have no values at the limits. In PBEsol that may come only from a slight distortion of the perfect supercell."]}, "run_times": ["r²SCAN relaxation of the perfect supercell, in our DFT code (128 atoms): 99 s on 16 vCPUs (AMD EPYC).", "r²SCAN single points at the full cutoff, on the fine mesh with a search for lower electronic states, and on the coarse mesh, in our DFT code, 2 runs (127 to 128 atoms): 658 to 736 s each on 16 vCPUs (AMD EPYC).", "single points in PBEsol, RPBE, optB86b-vdW, in our DFT code, 2 runs (127 to 128 atoms): 96 s each on 8 vCPUs (AMD EPYC).", "relaxations of a reference crystal or molecule in each functional, in our DFT code, 8 runs (1 to 8 atoms): 4 to 217 s each on 8 vCPUs (AMD EPYC, Intel Xeon).", "a search for forms and paths with the learned potential PET-OMat-S 1.0, which only proposes structures (127 atoms): 3,552 s on 8 vCPUs (Intel Xeon).", "a stretch of the search for the lowest path, which is many r²SCAN relaxations and elastic bands, in our DFT code (127 atoms): 338 s on one H100.", "r²SCAN single points at the full cutoff, on the fine mesh with a search for lower electronic states, and on the coarse mesh, in our DFT code, 5 runs (127 to 128 atoms): 26 to 33 s each on one H100.", "single points in PBEsol, RPBE, optB86b-vdW, in our DFT code, 2 runs (127 to 128 atoms): 13 to 23 s each on one H100.", "a search for single sites' forms with the learned potential PET-OMat-S 1.0, which only proposes structures, 2 runs (127 to 128 atoms): 58 to 439 s each on 4 vCPUs (AMD EPYC, Intel Xeon).", "r²SCAN relaxations of one site, in our DFT code, 2 runs (127 to 128 atoms): 161 to 807 s each on 8 vCPUs (AMD EPYC, AMD EPYC 9755)."]}